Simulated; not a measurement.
{"material": "amorphous Hf₅₃La₁₉Y₁₉Si₉ oxide", "family": "amorphous high-κ oxides", "design": {"base": "Hf", "second": "La", "second_percent": 19, "third": "Si", "third_percent": 9, "fourth": "Y", "fourth_percent": 19, "nitrogen": 0}, "nominal_atomic_percent": {"Hf": 18.86, "La": 6.76, "O": 64.41, "Si": 3.2, "Y": 6.76}, "method": "One cell of this glass, which learned potentials quenched from the melt and DFT then relaxed. One cell's values scatter about the glass's. Springs kept the hot anions from pairing. So fast a quench leaves more disorder than a real glass has, and the composition may really crystallise or unmix. VASP then calculated the cells in r²SCAN+rVV10 at one k-point, without spin. A learned potential proposes how the ions follow a strain or a field, and directions in which it slides are pinned. That can leave one cell's modulus a fifth too high. The moduli are Voigt's averages, an upper bound. Neighbours are counted within 1.32 times the cation's usual distance to its three nearest anions, and their means are over the cations. The mean bond length averages each kind of bond's median. The formation energy is from the elements' crystals and molecules, with no correction. The electrons' responses are plain r²SCAN's. The spectrum is of independent electrons on a finer mesh, with the empty bands raised by HSE06's shift. Tauc's line is fitted where α is 30,000 to 200,000 per cm, and no gap is given where it ends well below the cells' lowest transitions. The index is at 633 nm, from ε∞ in a finite field, with that spectrum's dispersion.", "check_against_measurements": {"summary": "Against measurements on dense films and bulk glasses of oxides and oxynitrides, this method's mean error, and its root-mean-square error in a change, were: density 1% low and 5% (45 cases); Young's modulus 18% low and 21% (29 cases); index 1% high and 3% (34 cases); dielectric constant κ 3% low and 37% (76 cases); Tauc gap 13% low and 23% (31 cases, and 1 with no value). Over amorphous materials of all sorts, they were 1% high and 2% for 50 bond lengths, and 1% high and 13% for 53 coordination numbers. No formation energy or thermal conductivity was compared.", "properties": {"density": {"bar": "met", "least_change_taken_as_resolved": "12%"}, "Young's modulus": {"bar": "missed, with an error in a change of 21% (23% among films), against a bar of 11% and 64% for predicting no change", "least_change_taken_as_resolved": "26%"}, "refractive index": {"bar": "missed, with an error in a change of 4.1% among films, against a bar of 3.5% and 19% for predicting no change", "least_change_taken_as_resolved": "7%"}, "dielectric constant κ": {"bar": "missed, with an error in a change of 37% (45% among films), against a bar of 15% and 90% for predicting no change", "least_change_taken_as_resolved": "57%"}, "Tauc gap": {"bar": "missed, with an error in a change of 23%, against a bar of 9% and 39% for predicting no change", "least_change_taken_as_resolved": "26%"}, "mean bond length": {"bar": "missed, with an error in a change of 2.7% among films, against a bar of 2% and 22% for predicting no change", "least_change_taken_as_resolved": "4%"}, "mean coordination number": {"bar": "missed, with an error in a change of 13% (15% among films), against a bar of 10% and 69% for predicting no change", "least_change_taken_as_resolved": "17%"}}}, "atoms_in_the_cell": {"Hf": 19, "La": 7, "O": 65, "Si": 3, "Y": 7}, "density_g_per_cm3": 7.493, "mean_coordination": 6.417, "mean_bond_length_angstrom": 2.223, "formation_energy_ev_per_atom": -3.717, "static_dielectric_constant": 19.519, "refractive_index": 2.024, "tauc_gap_ev": 5.516, "electronic_dielectric_constant": 3.985, "hse06_gap_between_levels_at_gamma_ev": 5.491, "failures": ["It gave no elastic constants. They came out unstable, which this method's noise can cause."], "structure_from_the_learned_potential": {"cubic_cell_side_angstrom": 11.114, "positions_angstrom": {"Hf": [[5.554, 2.084, 2.069], [10.965, 4.882, 10.594], [2.495, 7.956, 4.363], [6.064, 7.574, 3.214], [2.995, 5.84, 7.234], [10.286, 3.764, 4.373], [4.393, 7.576, 9.736], [4.519, 9.885, 1.506], [11.03, 5.702, 6.606], [8.941, 6.752, 8.972], [6.917, 8.996, 10.812], [7.149, 4.767, 4.261], [10.666, 0.355, 4.805], [3.745, 3.641, 4.34], [7.675, 10.328, 3.36], [6.453, 6.044, 7.086], [3.705, 3.675, 10.143], [9.871, 9.902, 0.183], [1.207, 9.884, 2.338]], "La": [[1.729, 2.231, 1.719], [2.673, 5.893, 1.502], [6.752, 5.076, 0.035], [0.763, 9.309, 7.038], [1.552, 2.507, 7.567], [8.623, 3.231, 7.266], [10.111, 6.808, 2.463]], "O": [[2.55, 7.811, 11.056], [3.138, 9.624, 3.207], [11.054, 3.634, 6.251], [3.33, 2.365, 5.821], [0.821, 9.329, 4.431], [1.491, 7.519, 2.718], [2.633, 10.482, 8.226], [8.752, 5.018, 5.671], [5.752, 9.682, 3.189], [7.146, 1.15, 3.042], [5.502, 0.416, 0.914], [10.891, 5.724, 4.469], [8.074, 9.776, 1.196], [1.242, 0.523, 3.374], [8.18, 8.224, 3.499], [3.851, 1.668, 3.223], [1.629, 6.986, 6.056], [6.598, 6.622, 5.085], [0.339, 0.02, 0.762], [2.463, 7.55, 8.627], [4.77, 6.47, 7.968], [0.623, 9.271, 9.735], [8.637, 3.93, 3.202], [0.201, 6.792, 9.948], [9.01, 5.741, 10.864], [6.881, 5.855, 2.515], [4.24, 3.262, 0.962], [10.699, 2.862, 0.117], [11.113, 1.138, 9.17], [4.958, 9.058, 7.981], [6.998, 1.443, 7.717], [6.354, 4.072, 6.246], [4.119, 7.074, 3.481], [10.744, 8.78, 1.513], [8.922, 8.547, 10.088], [6.497, 7.259, 9.952], [10.046, 5.067, 8.438], [1.346, 4.979, 7.794], [7.137, 2.804, 0.885], [10.187, 7.446, 7.265], [5.703, 8.072, 1.282], [7.607, 7.69, 7.466], [10.944, 2.638, 2.923], [7.44, 10.011, 5.355], [4.765, 9.368, 10.599], [4.371, 5.719, 10.652], [7.071, 10.481, 9.52], [1.155, 0.595, 6.097], [8.84, 2.605, 9.461], [5.581, 3.034, 9.521], [1.878, 4.476, 10.695], [0.232, 5.37, 1.344], [2.345, 4.089, 3.08], [9.118, 0.771, 11.077], [7.503, 5.248, 8.555], [4.684, 0.194, 6.735], [2.683, 1.968, 9.824], [5.619, 3.619, 3.593], [9.957, 10.082, 6.085], [3.153, 9.342, 5.97], [3.718, 5.227, 5.52], [9.593, 11.061, 3.113], [2.721, 10.677, 1.035], [3.58, 3.959, 8.07], [9.512, 1.944, 5.203]], "Si": [[1.405, 7.835, 9.895], [10.047, 1.808, 10.177], [3.859, 10.0, 7.309]], "Y": [[8.704, 8.238, 5.663], [2.991, 0.294, 4.766], [1.884, 11.109, 10.187], [6.972, 1.451, 10.126], [6.726, 10.409, 7.365], [8.984, 1.972, 2.054], [5.136, 2.52, 7.309]]}}, "structure_relaxed_by_dft": {"cubic_cell_side_angstrom": 11.063, "positions_angstrom": {"Hf": [[5.494, 2.133, 2.127], [10.952, 4.846, 10.511], [2.483, 7.897, 4.336], [5.98, 7.492, 3.169], [2.984, 5.775, 7.207], [10.788, 3.749, 4.058], [4.392, 7.512, 9.682], [4.486, 9.858, 1.488], [10.923, 5.712, 6.518], [8.973, 6.787, 8.984], [6.841, 8.971, 10.757], [7.159, 4.799, 4.289], [10.674, 0.213, 4.696], [3.629, 3.578, 4.346], [7.568, 10.236, 3.389], [6.547, 6.085, 7.069], [3.667, 3.685, 10.13], [9.722, 9.908, 0.34], [1.193, 9.731, 2.287]], "La": [[1.752, 2.086, 1.585], [2.588, 5.865, 1.507], [6.726, 5.026, 11.011], [0.785, 9.285, 7.036], [1.502, 2.471, 7.547], [8.635, 3.333, 7.218], [9.717, 6.622, 2.272]], "O": [[2.52, 7.771, 11.02], [3.132, 9.561, 3.184], [10.886, 3.646, 6.112], [3.345, 2.331, 5.84], [0.832, 9.306, 4.418], [1.494, 7.544, 2.664], [2.706, 10.501, 8.139], [8.558, 5.536, 5.95], [5.669, 9.563, 3.189], [6.959, 1.13, 3.211], [5.441, 0.48, 0.943], [10.727, 5.781, 4.422], [7.881, 9.786, 1.237], [1.213, 0.48, 3.314], [8.086, 8.142, 3.466], [3.793, 1.677, 3.234], [1.62, 6.94, 6.011], [6.396, 6.605, 5.041], [0.355, 10.976, 0.723], [2.466, 7.439, 8.584], [4.785, 6.37, 7.939], [0.685, 9.208, 9.569], [8.81, 4.08, 3.414], [0.137, 6.8, 9.915], [9.006, 5.746, 10.918], [6.97, 5.835, 2.486], [4.054, 3.352, 1.102], [10.994, 2.832, 10.817], [10.994, 0.941, 9.028], [4.988, 8.983, 7.95], [7.031, 1.478, 7.699], [6.432, 4.05, 6.245], [4.03, 6.925, 3.399], [10.573, 8.675, 1.579], [8.876, 8.531, 10.149], [6.476, 7.232, 9.89], [10.036, 5.03, 8.448], [1.314, 4.872, 7.644], [7.092, 2.834, 1.01], [10.208, 7.453, 7.327], [5.611, 8.009, 1.232], [7.619, 7.766, 7.501], [10.842, 2.638, 2.399], [7.405, 9.875, 5.344], [4.722, 9.364, 10.52], [4.391, 5.685, 10.633], [7.082, 10.484, 9.515], [1.142, 0.613, 6.041], [8.833, 2.606, 9.406], [5.563, 3.045, 9.573], [1.919, 4.678, 10.536], [0.241, 5.278, 1.376], [1.864, 3.879, 3.48], [9.125, 0.889, 0.084], [7.517, 5.244, 8.595], [4.766, 0.169, 6.658], [2.591, 1.988, 9.923], [5.568, 3.681, 3.628], [9.898, 10.0, 6.059], [3.181, 9.265, 5.925], [3.704, 5.162, 5.499], [9.491, 10.899, 3.026], [2.702, 10.653, 1.036], [3.545, 3.888, 8.071], [9.733, 1.96, 4.701]], "Si": [[1.4, 7.771, 9.828], [10.053, 1.76, 10.071], [3.923, 9.943, 7.24]], "Y": [[8.716, 8.096, 5.626], [2.972, 0.257, 4.732], [1.899, 10.991, 10.098], [6.997, 1.476, 10.145], [6.803, 10.354, 7.351], [8.836, 1.968, 2.316], [5.172, 2.519, 7.29]]}}, "run_times": ["melt and quench on the learned potential PET-MAD-S 1.6 (with VASP's single points, to correct its pressure), 6 runs (99 to 101 atoms): 6,618 to 9,684 s each on 4 vCPUs (AMD EPYC).", "r²SCAN+rVV10 relaxation in VASP, 6 runs (99 to 101 atoms): 591 to 2,462 s each on 16 vCPUs (AMD EPYC).", "r²SCAN response to a field in VASP, 4 runs (99 to 101 atoms): 1,670 to 2,593 s each on 16 vCPUs (AMD EPYC, Intel Xeon).", "r²SCAN+rVV10 force constants in VASP, 4 runs (99 to 101 atoms): 773 to 1,478 s each on 16 vCPUs (AMD EPYC, Intel Xeon).", "r²SCAN+rVV10 elastic constants in VASP, with no result: 1,871 s on 16 vCPUs (Intel Xeon).", "HSE06 levels in VASP, 4 runs (99 to 101 atoms): 230 to 566 s each on 16 vCPUs (AMD EPYC, Intel Xeon).", "r²SCAN optical spectrum in VASP, 4 runs (99 to 101 atoms): 809 to 1,295 s each on 16 vCPUs (AMD EPYC).", "r²SCAN+rVV10 elastic constants in VASP, 5 runs (99 to 101 atoms): 1,242 to 2,901 s each on 16 vCPUs (AMD EPYC, Intel Xeon)."]}